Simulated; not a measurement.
{"formula": "RbGeVBr6", "space_group": "P312", "property": "magnetocrystalline anisotropy and orbital moments", "method": {"name": "r²SCAN with spin–orbit coupling, in the projected form, by second variation", "program": "dft", "known_error": "Our tests hardly cover such a crystal, and so don't give its error. r²SCAN has no unique form for spins that can tilt. On 60 random magnets with small cells, in the DFT code but with older PAW data and coarser k-meshes, the spin–orbit part in its multicollinear form, which we trust less, differed from the projected form's by a median of 21%, and had the other sign for 6. In the projected form, second variation came within 10% of self-consistent runs for 56 of the 58 of those that had both."}, "notes": ["These values belong to the calculated collinear order, which may well not be the real one, and another order would have others.", "None of the insulators with first-row d³ or high-spin d⁵ ions that we set against measurement had a measured anisotropy over 0.3 meV per magnetic atom. Where the calculated one was larger, PBE and r²SCAN have differed by as much as a factor of two or three.", "The anisotropy is for 0 K, and includes the dipolar energy. We haven't tested the orbital moments against measurements.", "The remaining notes are on the crystal's structure and ground state.", "In our tests on five chlorides and bromides, the gap in r²SCAN with a U was up to 1.5 eV too narrow.", "r²SCAN+U+rVV10 can choose the wrong magnetic order, or give one to a crystal that really has none."], "caution": "Some of these results are doubtful; see the notes after them.", "values": {"anisotropy_constant_MJ_per_m3": 0.25, "anisotropy_energy_meV_per_magnetic_atom": 0.47, "easy_axis": "c", "direction_is_clear_of_the_known_error": null, "spin_magnetisation_T": 0.08, "orbital_moments_μB": {"spins along c": {"V": -0.062, "Br": 0.007}, "spins along [1 −1 0]": {"V": -0.059, "Br": 0.006}}}, "structure": {"cell": {"a": 6.908, "c": 7.431}, "sites": [["Rb", "1a", 0, 0, 0], ["Ge", "1d", "1/3", "2/3", 0.5], ["V", "1f", "2/3", "1/3", 0.5], ["Br", "6l", 0.3757, 0.0233, 0.2993]], "relaxed_in": "r²SCAN+U+rVV10 (U = 1 eV on V)", "starting_structure": "a calculated one from the Alexandria database"}, "ground_state": {"method": "r²SCAN+U+rVV10", "program": "dft", "energy_above_hull_meV_per_atom": 75, "magnetic_order": "ferromagnetic", "kind_of_order_is_decided_in_this_method": false}, "notes_on_the_results": {"notes": ["These values may be far off, even in sign, since it is an insulator whose V has 2 of one spin's d orbitals, and none of the other's, over 80% full.", "Spin–orbit coupling is added to the collinear state by second variation. In r²SCAN the spin moments within atomic spheres are Ge −0.05, V 2.05, Br −0.04 μB. This calculation leaves out the U, so its moments and gap differ from the ground state's. Without spin–orbit coupling, and on a rough k-mesh, the gap is about 0.2 eV.", "The easy axis comes out as c. Spins at right angles to it, along [1 −1 0], cost 0.47 meV per magnetic atom more, so K = 0.247 MJ/m³, to within about 0.007 from the k-points and their smearing.", "In meV per magnetic atom, the energy along [1 −1 0] less that along c is made of +0.47 from spin–orbit coupling in second variation and +0.00 from the dipolar fields between the atoms (without a sample's shape). Half the change in each element's spin–orbit energy is Rb +0.00, Ge +0.00, V +0.05, Br +0.39. That splits what two elements cause together equally between them, and would add up to the first part if second order were exact.", "Orbital moments are means over a site's atoms, projected on orthogonalised (Löwdin) atomic orbitals, in second variation, and positive where parallel to the atom's spin.", "The anisotropy field 2|K|/M would be 8.2 T and the hardness 7.34, but no field, magnetic hardness or energy product is given as a value where μ₀M is under 0.2 T.", "The dipolar part is summed over the spin density of the run without spin–orbit coupling. It leaves out each atom's field on itself, taking an atom to be all the points that lie nearest to it.", "In its projected form, r²SCAN sees the spin density only along the direction that is being tested, so a tilt of the spins away from that direction has no exchange field.", "The finest k-mesh has 1,728 points, with a smearing of 0.05 eV. The directions are compared by their free energies at that smearing. The PAW data and the cutoff, of 429 eV, are the defaults of the DFT code.", "The remaining notes are on the crystal's structure and ground state.", "The magnetic order is undecided, since the lowest states are too close to rank with confidence."]}, "run_times": {"this_property": ["r²SCAN single point (9 atoms, 4×4×4 k-mesh, spin-polarised): 49 s on 4 vCPUs (Intel Xeon).", "NumPy and SciPy, dipolar sum over the spin density: 19 s on 4 vCPUs (Intel Xeon).", "r²SCAN single point with force-theorem magnetic anisotropy, continued from the converged state, 2 runs (9 atoms, 4×4×4 k-mesh, spin-polarised): 4.4 min (8×8×8 k-mesh for the non-self-consistent bands) and 6.8 min (12×12×12 k-mesh for the non-self-consistent bands) on 4 vCPUs (Intel Xeon).", "Together these used 49 vCPU-minutes."]}}